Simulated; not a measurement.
{"fragment": "SiH3SiH2", "formula": "Si2H5", "covered_by": "Si*, 18 in the cell, or 11.8 a nm²", "face": "TaSi₂(10-12)", "about": "Part of a network of reactions for the thermal atomic layer deposition of TaSi2 on itself. The slab was cut from the crystal at rev-vdW-DF2's lattice (a = 4.800, c = 6.586 Å), and is 7.6 Å thick, with its lowest 52% of atoms held and Si outermost. In rev-vdW-DF2 it had the lowest surface energy of 24 endings of 6 low-index faces that aren't polar, each in its smallest cell, at chemical potentials midway between those of the film's equilibria with its two neighbouring solids. In rev-vdW-DF2's tests of this slab with Cl, CO and an adatom, a finer k-mesh than the energies' moved an energy of adsorption by up to 0.009 eV (0.6%), a wider cell (where the site was the same) by 0.01 eV (0.7%), and more held layers by 0.06 eV (3.8%), where the percentages are of those energies' mean size.", "method": "Plane-wave PAW DFT in our DFT code. rev-vdW-DF2 made the structures and vibrations, from starts that learned potentials proposed, and r²SCAN+rVV10, optB88-vdW and RPBE are single points on those structures. optB88-vdW is close kin to rev-vdW-DF2, so their agreement shows little. RPBE has no dispersion, so it binds large fragments too weakly, to the slab and to each other. A star marks what is adsorbed. Energies are electronic, with no zero-point energy unless they say so. PET-MAD ran with D3 dispersion. The slab is Ta27Si60, with its lowest 45 atoms held, in a cell of 1.53 nm² by 27.5 Å, with a dipole correction. Its k-mesh is 2×2 shifted for structures and 3×3 shifted for energies, which are extrapolated from a Gaussian smearing of 0.2 eV. Each energy had a search for lower electronic states. rev-vdW-DF2's also tested for a magnet, and the other methods have spin only where it found one. In a bond or a structure the slab's atoms are marked (s) and the layer's (l), and z is from the slab's highest atom under the layer alone. Atoms count as bonded within 1.22 times the sum of their covalent radii plus 0.1 Å, and hollows of different stacking aren't told apart. Wavenumbers are with the slab held still, so by the reduced mass the stretch of a bond to one of its atoms is too low, by up to about half where that atom is much the lighter. The layer is held still too, so the stretch of a heavy atom's bond to one of its light atoms can be several times too low. The layer serves as the surface. Its atoms stay near their places in the lowest arrangement found in which all touch the slab, and none of the slab's moves by over about 1.8 Å. Each energy is taken against that layer alone. Whatever the equation names is added to the whole layer. Whether such a layer would form, or last at a process's temperature, isn't tested here.", "the_layer_alone_in_rev-vdW-DF2": {"copies_by_their_bonds": {"Si to 1 Si and 1 Ta": 5, "Si to 3 Si and 1 Ta": 4, "Si to 2 Si and 2 Ta": 4, "Si to 1 Si": 2, "Si to 4 Si and 2 Ta": 1, "Si to 1 Si and 2 Ta": 1, "no bond to the slab": 1}, "contacts_of_bonding_length_between_copies": {"Si–Si": 20}, "it_rebuilds_the_face": "It moves atoms of the slab by up to about 1.6 Å."}, "known_errors": ["Against 9 binding energies of H, O and small molecules on Ru, Rh and Ir, derived from measurements, the mean absolute error was 0.33 eV (29% of the mean size) in rev-vdW-DF2, 0.49 (43%) in r²SCAN+rVV10, 0.33 (29%) in optB88-vdW and 0.29 (25%) in RPBE. In rev-vdW-DF2, all of them were too strong. RPBE's error is mostly that of NH₃ and two alkanes, which it binds too weakly or not at all. In rev-vdW-DF2, 7 differences between them of over 0.2 eV (0.61 on average) were 25% off, and 100% had the right sign. So rev-vdW-DF2 missed our pass mark (0.2 eV and 25%, with differences under 50% off and 85% right in sign). Trends between faces are barely tested. No measured case had a halogen, a precursor or a large ligand, or was on Mo or a compound.", "That check is of clean faces. Among spectators only two values were checked, water's binding among O on Ru and CO's barrier to burning among O on Rh (with 0.44 of a layer, against the measured 0.5), and the mean absolute error was 0.18 eV (20% of the mean size) in rev-vdW-DF2, 0.33 (37%) in r²SCAN+rVV10, 0.18 (21%) in optB88-vdW and 0.27 (30%) in RPBE. These are too few for a pass.", "A lower arrangement may exist. A fragment that is no step's reactant has seldom had such a start.", "Of 161 random states and tops on covered faces, a search twice as long from another seed found one lower by over 0.1 eV for 29 (18%), by 1.12 eV at most, and only a higher one for 25. It found one for 1 of the 2 that had none.", "In 14 random cases with no spin in the narrower cells, VASP's r²SCAN+rVV10 gave the saddles' heights over their two ends within 0.008 eV of this program's on average (1.0% of their mean size), and 0.04 eV at worst."], "search": "The learned potential PET-MAD relaxed 40 starts, and then 16 changes to the lowest. Another learned potential relaxed the lowest again, with more starts. DFT relaxed 5 of the proposed structures.", "reaction": "2 SiH4(g) → SiH3SiH2* + 1.5 H2(g)", "its_energy_eV": {"covered": {"rev-vdW-DF2": -0.96, "r²SCAN+rVV10": -1.1, "optB88-vdW": -0.99, "RPBE": -0.39, "range": "0.71 eV, 83% of their mean size (0.14 eV without RPBE)", "signs": "agree"}, "clean": {"rev-vdW-DF2": -1.4, "r²SCAN+rVV10": -1.56, "optB88-vdW": -1.0, "RPBE": -0.46}}, "rise_from_the_clean_face_eV": {"rev-vdW-DF2": 0.44, "r²SCAN+rVV10": 0.46, "optB88-vdW": 0.01, "RPBE": 0.07, "range": "0.45 eV, 184% of their mean size (0.45 eV without RPBE)", "signs": "too near zero to tell"}, "in_rev-vdW-DF2": {"bonded": "Si to 1 Si", "bonded_on_the_clean_face": "Si to 2 Si and 1 Ta; H to 1 Ta (×3); Si to 2 Si and 2 Ta", "bonds_to_the_slab_Å": {"Si1–Si(l)": [2.34]}, "own_bonds_Å": {"Si1–H2": 1.5, "Si1–H3": 1.5, "Si1–Si4": 2.35, "Si4–H5": 1.49, "Si4–H6": 1.5, "Si4–H7": 1.49}, "bader_charge_e": 0.15, "bader_charges_e": {"Si1": 1.36, "H2": -0.63, "H3": -0.63, "Si4": 1.99, "H5": -0.65, "H6": -0.65, "H7": -0.64}, "work_function_eV": {"the_layer_alone": 4.92, "with_it": 4.66}, "wavenumbers_cm-1": "37 50 75 89 126 277 325 419 479 492 646 658 833 882 905 909 2118 2136 2138 2152 2155", "structure_Å": "Si1 0.00 0.00 3.44; H2 -0.82 -0.58 4.55; H3 -0.30 1.46 3.33; Si4 2.29 -0.39 3.77; H5 2.54 -1.86 3.79; H6 3.04 0.21 2.62; H7 2.77 0.22 5.05; Si(l) -0.60 -1.02 1.42"}, "run_times": ["a search for a fragment's layers with the learned potential PET-MAD (120 atoms): 3,167 s on 16 vCPUs (AMD EPYC).", "anneals by molecular dynamics, and relaxations with a learned potential, and not DFT (105 atoms): 94 s on one shared H100.", "relaxations with a learned potential, and not DFT, 2 runs (105 to 112 atoms): 2 to 6 s each on one shared H100.", "rev-vdW-DF2 relaxation of a slab in our DFT code, 10 runs (105 to 112 atoms): 73 to 670 s each on 16 vCPUs (AMD EPYC, Intel Xeon).", "rev-vdW-DF2 single point on a slab in our DFT code, with a search for lower electronic states, 4 runs (105 to 112 atoms): 32 to 1,237 s each on 16 vCPUs (AMD EPYC, Intel Xeon).", "a search for a fragment's poses with the learned potential PET-MAD (112 atoms): 269 s on 16 vCPUs (AMD EPYC).", "r²SCAN+rVV10 single point on a slab in our DFT code, with a search for lower electronic states, 2 runs (105 to 112 atoms): 628 to 768 s each on 16 vCPUs (Intel Xeon).", "optB88-vdW single point on a slab in our DFT code, with a search for lower electronic states, 2 runs (105 to 112 atoms): 74 to 139 s each on 16 vCPUs (AMD EPYC, Intel Xeon).", "RPBE single point on a slab in our DFT code, with a search for lower electronic states, 2 runs (105 to 112 atoms): 79 to 80 s each on 16 vCPUs (AMD EPYC, Intel Xeon).", "rev-vdW-DF2 force constants of an adsorbate by finite differences in our DFT code, 2 runs (112 atoms): 444 to 458 s each on 16 vCPUs (AMD EPYC, Intel Xeon)."]}